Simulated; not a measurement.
{"subject": "Diffusion of one Mo adatom on Mo(110) under 3% of biaxial compression", "series": ["Adatoms on Mo(110) under 3% of biaxial compression, in which the adatom changes", "Mo adatoms on Mo(110), under strain, in which the biaxial strain changes"], "substrate": "The cell has Mo₆₄ and one adatom, in 10.56 × 10.56 Å at 109°, and is 22.2 Å high. It was cut from the bcc crystal (a = 3.143 Å in r²SCAN+rVV10), with close-packed rows along x, and its lowest 32 atoms are held. The clean slab was relaxed in each semilocal method, also from one random shake, which found nothing lower by over 0.02 eV. No other reconstruction was tried, whatever the real face does.", "method": {"r²SCAN+rVV10": "Plane-wave PAW in the DFT code, with a cutoff of 450 eV (the middle of a smooth one), 3 × 3 k-points centred on Γ, Gaussian smearing of 0.15 eV extrapolated to zero, and a dipole correction. Sites and saddles were run without spin, unless a test of each found a lower magnetic state. Each site and saddle is converged to 0.03 eV/Å on DFT's own forces, and each saddle's DFT curvature along its path is negative or nearly zero, unless a doubt says otherwise. Forces had an SCF tolerance of 1e-6 eV an atom, which is looser than the default. Each energy had the default, and the program's search for lower electronic states.", "PBEsol": "Converged in the same way at its own lattice constant (-0.4%), with a cutoff of 420 eV. Its points began at r²SCAN+rVV10's, and it had no search of its own for other sites or paths.", "RPBE": "Converged in the same way at its own lattice constant (+1.0%), with a cutoff of 420 eV. Its points began at r²SCAN+rVV10's, and it had no search of its own for other sites or paths.", "search": "The learned potential PET-MAD-S v1.6.0 and then PET-OMat-S v1.0.0, corrected to this case's 10 r²SCAN+rVV10 points, proposed the structures. From 6 unlike places it found 1 site and traced 2 paths between sites, and 2 exchanges with one surface atom, of which DFT followed the lowest if it came within about 0.6 eV of the hops. Every energy here is DFT's, but which sites a saddle joins, and the stability of each point in other directions, rest on that corrected potential.", "left_out": "The energies have no zero-point or thermal part, and no spin–orbit coupling. The cell is neutral, and the surface has no defects but those named."}, "known_errors": ["No measurement on a strained, capped, alloyed or partly covered metal was compared. Against 87 measured barriers on flat faces, mostly of metals, r²SCAN+rVV10's median error is 26% (0.08 eV), more often too high than too low, which misses our mark of 20%. Between cases that share an adatom or a substrate and differ by over 0.1 eV, it has the right order in 169 of 186 pairs, with a mean error of 47% of the mean difference. The measurements have errors too, and those of different laboratories sometimes differ severalfold. On the 67 that all three have, the median errors are 25% in r²SCAN+rVV10, 26% in PBEsol and 19% in RPBE.", "Against 26 measured adsorption energies of metal atoms, nearly all on metals, r²SCAN+rVV10's median error is 26% (0.53 eV; always guessing the measured median gives 15%), and it binds too strongly in 21. That misses our mark of 10%.", "A harder search from other starts, begun on another potential, was made for 24 random cases of this sort. It changed none of 31 barriers by over 0.03 eV, and 2 more had a value in only one of the searches. Rearranged structures are only met by chance, and it met one over 0.1 eV below the usual search's lowest in 1 of those cases. In one its lowest site was 1.6 eV (20%) higher.", "In 15 random cases on flat metals, two more layers with a finer k-mesh and more vacuum changed barriers by a mean of 0.01 eV (2% of their mean size) and at most 0.03 eV, and adsorption energies by a mean of 0.04 eV (1% or less of their mean size) and at most 0.14 eV. In 1 case the larger cell gave no barrier. In one more the two cells' lowest sites were unlike structures, 2.8 eV apart.", "In 11 random cases on flat metals, a wider cell changed barriers by a mean of 0.01 eV (3% of their mean size) and at most 0.07 eV, and adsorption energies by a mean of 0.04 eV (1% of their mean size) and at most 0.11 eV. In one more the two cells' lowest sites were unlike structures, 1.1 eV apart."], "meanings": "An adsorption energy is from the clean slab and the free atom, and is negative where the atom binds. A barrier for hopping is the highest saddle on the lowest route that was found from the adatom's lowest site to a copy of it, less that site's energy. A structure counts as rearranged, and not as a site, if an atom of the slab has left its place, or if the adatom lies over 2 Å below where it would touch the slab from above (by covalent radii).", "energies_eV": {"barrier for hopping, in the easiest direction": {"r²SCAN+rVV10": 0.587, "PBEsol": 0.595, "RPBE": 0.561}, "adsorption energy": {"r²SCAN+rVV10": -4.738, "PBEsol": -5.824, "RPBE": -4.614}}, "agreement_between_methods": ["The barrier for hopping spans 0.034 eV among these 3 methods, or 6% of their mean size.", "The adsorption energy spans 1.210 eV among these 3 methods, or 24% of their mean size.", "They agree on the sign of each energy that more than one of them gives."], "rates_per_second": {"about": "At 25, 100, 250 and 400 °C, for crossing one copy of that saddle from the site that its barrier counts from, by transition-state theory with no tunnelling or recrossing. Every method takes r²SCAN+rVV10's prefactors, which treat the adatom alone, on a held slab, as a quantum harmonic oscillator. The prefactors haven't been checked against measurements, and an error of 0.1 eV in a barrier changes a rate 49-fold at 25 °C and 5.6-fold at 400 °C.", "hopping, in the easiest direction": {"prefactor": "2.2e12, 2.1e12, 2.1e12, 2.1e12 (from vibrations of 2.0, 4.0 and 7.3 THz at the site, and 3.6 and 7.3 THz across the saddle)", "r²SCAN+rVV10": "2.6e2, 2.5e4, 4.7e6, 8.6e7", "PBEsol": "1.9e2, 2.0e4, 4.0e6, 7.5e7", "RPBE": "7.1e2, 5.7e4, 8.5e6, 1.4e8", "fastest_over_slowest": "3.8, 2.9, 2.1, 1.8"}}, "routes_in_r²SCAN+rVV10": {"barrier for hopping, in the easiest direction": "Routes of this height span the whole plane. On the corrected potential one of them has 1 move, of 2.6 Å, and advances by (-2.6, 0.0) Å."}, "sites_and_saddles_in_r²SCAN+rVV10": {"lowest site": {"place": "a long bridge (the lattice's own site)", "nearest_neighbours_A": "2 Mo at 2.40, 1 Mo at 2.74, 1 Mo at 2.75", "height_over_the_clean_slab's_outermost_atom_A": 1.86, "most_displaced_atom_of_the_slab": "Mo, by 0.13 Å", "adatom's_Bader_charge_e": -0.07, "adatom's_Hirshfeld_moment_muB": 0.0, "change_in_the_work_function_eV": -0.51, "atoms_around_the_adatom_A": "Mo 0.00 0.00 0.00; Mo -0.89 -1.26 -1.84; Mo 0.89 1.26 -1.84; Mo 1.74 -1.23 -1.74; Mo -1.74 1.23 -1.74; Mo 0.00 0.00 -4.07; Mo 0.03 -3.75 -1.84; Mo -3.54 -1.22 -1.84; Mo 3.54 1.22 -1.84; Mo -0.03 3.75 -1.84"}, "saddle of the hop": {"energy_over_the_lowest_site_eV": 0.587, "place": "a short bridge", "nearest_neighbours_A": "2 Mo at 2.34", "height_over_the_clean_slab's_outermost_atom_A": 1.87, "most_displaced_atom_of_the_slab": "Mo, by 0.10 Å", "adatom's_Bader_charge_e": -0.04, "adatom's_Hirshfeld_moment_muB": 0.0, "change_in_the_work_function_eV": -0.47, "adatom's_rough_share_of_the_motion_along_the_path": 0.96, "atoms_around_the_adatom_A": "Mo 0.00 0.00 0.00; Mo 0.43 -1.33 -1.87; Mo -0.46 1.33 -1.87; Mo 2.15 1.20 -1.78; Mo -2.18 -1.21 -1.78; Mo 3.07 -1.26 -1.81; Mo -3.10 1.26 -1.81"}}, "clean_surface": {"work_function_eV": {"r²SCAN+rVV10": 4.89, "PBEsol": 4.84, "RPBE": 4.56}, "top_layer's_d_band_centre_from_the_Fermi_level_eV": {"r²SCAN+rVV10": {"Mo": -0.26}}}, "free_atom": {"moment_muB": {"r²SCAN+rVV10": 6.0, "PBEsol": 6.0, "RPBE": 6.0}}, "run_times": ["r²SCAN+rVV10 relaxation of a bulk metal in the DFT code (1 atoms): 9 s on 8 vCPUs (AMD EPYC).", "r²SCAN+rVV10 relaxation of a clean slab (64 atoms): 352 s on 16 vCPUs (AMD EPYC).", "search for sites and paths on the learned potential PET-MAD-S v1.6.0 (65 atoms): 205 s on 8 vCPUs (AMD EPYC).", "r²SCAN+rVV10 single points that steer the search in the DFT code, 3 runs (65 atoms): 42 to 202 s each on 16 vCPUs (AMD EPYC).", "search for sites and paths on the learned potential PET-OMat-S v1.0.0, corrected to the DFT points so far, 3 runs (65 atoms): 104 to 392 s each on 8 vCPUs (AMD EPYC).", "r²SCAN+rVV10 points that settle a minimum, and its search for lower states, in the DFT code (65 atoms): 634 s on 16 vCPUs (AMD EPYC).", "r²SCAN+rVV10 points that settle a saddle, and its search for lower states, in the DFT code (65 atoms): 759 s on 16 vCPUs (AMD EPYC).", "r²SCAN+rVV10 single point of a clean slab, with the search for lower states, in the DFT code (64 atoms): 392 s on 16 vCPUs (AMD EPYC).", "r²SCAN+rVV10 states of a free atom in the DFT code (1 atoms): 25 s on 8 vCPUs (AMD EPYC).", "r²SCAN+rVV10 single points for the adatom's vibrations in the DFT code, 2 runs (65 atoms): 295 to 324 s each on 16 vCPUs (AMD EPYC).", "PBEsol relaxation of a bulk metal in the DFT code (1 atoms): 7 s on 8 vCPUs (AMD EPYC).", "PBEsol relaxation of a clean slab, 2 runs (64 atoms): 20 to 343 s each on 16 vCPUs (AMD EPYC).", "PBEsol single point of a clean slab, with the search for lower states, in the DFT code (64 atoms): 270 s on 16 vCPUs (AMD EPYC).", "PBEsol states of a free atom in the DFT code (1 atoms): 10 s on 8 vCPUs (AMD EPYC).", "PBEsol points that settle a minimum, and its search for lower states, in the DFT code (65 atoms): 246 s on 16 vCPUs (AMD EPYC).", "PBEsol points that settle a saddle, and its search for lower states, in the DFT code (65 atoms): 322 s on 16 vCPUs (AMD EPYC).", "RPBE relaxation of a bulk metal in the DFT code (1 atoms): 7 s on 8 vCPUs (AMD EPYC).", "RPBE relaxation of a clean slab, 2 runs (64 atoms): 24 to 250 s each on 16 vCPUs (AMD EPYC).", "RPBE single point of a clean slab, with the search for lower states, in the DFT code (64 atoms): 292 s on 16 vCPUs (AMD EPYC).", "RPBE states of a free atom in the DFT code (1 atoms): 9 s on 8 vCPUs (AMD EPYC).", "RPBE points that settle a minimum, and its search for lower states, in the DFT code (65 atoms): 303 s on 16 vCPUs (AMD EPYC).", "RPBE points that settle a saddle, and its search for lower states, in the DFT code (65 atoms): 378 s on 16 vCPUs (AMD EPYC)."]}